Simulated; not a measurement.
{"formula": "Co", "space_group": "P6_3/mmc", "property": "the elastic constants, and the bulk, shear and Young's moduli", "method": {"name": "small strains, starting from the crystal as relaxed in r²SCAN", "program": "VASP 6.6.1", "run_in": "r²SCAN", "as_run": ["VASP strained the relaxed crystal, in r²SCAN."], "in_general": "The cell is strained slightly along each independent direction, its atoms are relaxed, and the elastic constants are read from the stresses, in the ground state's own method and magnetic order. The moduli are Hill's means for a dense polycrystal at 0 K. They say how a perfect crystal gives at first, and nothing of when it yields or breaks. Our DFT code, VASP or ABINIT gives the forces and stresses, and our own scripts fit the constants to them. Outside our DFT code they also relax the atoms, and they correct VASP's stress for its cutoff."}, "notes": ["VASP strained the relaxed crystal, in r²SCAN."], "caution": "Some of these results are doubtful; see the notes after them.", "structure": {"cell": {"a": 2.467, "c": 4.017}, "sites": [["Co", "2c", "1/3", "2/3", 0.25]], "relaxed_in": "r²SCAN", "starting_structure": "a measured one from the Crystallography Open Database"}, "values": {"bulk_modulus_in_GPa": null, "shear_modulus_in_GPa": null, "Young's_modulus_in_GPa": null}, "notes_on_the_results": {"notes": ["Stiffness: no reliable result. A strained cell lies 4.2 meV per atom lower than it would if its stress were linear in the strain, so the stresses give no reliable elastic constants. That can happen where a strain lets an open shell's orbitals or spins settle into another state, or where the crystal is near an instability.", "A linear fit to the stresses all the same gives, in GPa, C₁₁ = 398, C₁₂ = 182, C₁₃ = 126, C₃₃ = 405, C₄₄ = 82.4 (atoms relaxed under strains of about 2%, x along a and y in the plane of a and b). Hill's mean of those gives a bulk modulus of 230 GPa and a shear modulus of 103 GPa. These numbers may be far off, and don't count as results."]}, "run_times": {"this_calculation": ["The learned potential PET-OMat, finite-difference Hessian to precondition DFT's relaxation, 5 runs (2 atoms): 1 to 12 s each on 4 vCPUs (AMD EPYC), summing to 26 s.", "VASP, r²SCAN relaxation in a fixed cell for the elastic constants, 3 runs (2 atoms, 21,780 k-points, spin-polarised, 1 step): 5.8 to 8.0 min each on 16 vCPUs, summing to 21 min.", "VASP, r²SCAN relaxation in a fixed cell for the elastic constants, 2 runs (2 atoms, 21,780 k-points, spin-polarised): 3.9 h (10 steps) and 4.1 h (12 steps) on 32 vCPUs.", "Together these used 261 vCPU-hours."]}}